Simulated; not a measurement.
{"step": "SiF3N(CH3)2* → N(CH3)2* + SiF3*", "face": "NiSi(111)", "about": "Part of a network of reactions for the thermal atomic layer deposition of NiSi on itself. The slab was cut from the crystal at rev-vdW-DF2's lattice (a = 5.156, b = 3.364, c = 5.600 Å), and is 8.2 Å thick, with its lowest 57% of atoms held and Ni and Si outermost. In rev-vdW-DF2 it had the lowest surface energy, by only 1 to 3%, of 39 endings of 9 low-index faces that aren't polar, each in its smallest cell, at chemical potentials midway between those of the film's equilibria with its two neighbouring solids. In rev-vdW-DF2's tests of this slab with Cl, CO and an adatom, a finer k-mesh than the energies' moved an energy of adsorption by up to 0.01 eV (0.8%), a wider cell (where the site was the same) by 0.009 eV (0.7%), and more held layers by 0.03 eV (2.3%), where the percentages are of those energies' mean size.", "method": "Plane-wave PAW DFT in our DFT code. rev-vdW-DF2 made the structures and vibrations, from starts that learned potentials proposed, and r²SCAN+rVV10, optB88-vdW and RPBE are single points on those structures. optB88-vdW is close kin to rev-vdW-DF2, so their agreement shows little, and RPBE has no dispersion, so it binds large fragments too weakly. A star marks what is adsorbed. Each fragment is alone in its cell on a clean face, where a film that grows is crowded and rough. Energies are electronic, with no zero-point energy unless they say so. The slab is Ni42Si48, with its lowest 51 atoms held, in a cell of 1.16 nm² by 27.5 Å, with a dipole correction. Its k-mesh is 2×2 shifted for structures and 3×3 shifted for energies, which are extrapolated from a Gaussian smearing of 0.2 eV. Each energy had a search for lower electronic states. rev-vdW-DF2's also tested for a magnet, and the other methods have spin only where it found one. Wavenumbers are with the slab held still, so by the reduced mass the stretch of a bond to one of its atoms is too low, by up to about half where that atom is much the lighter. Reactants and products are each at their lowest found, and apart, from runs that aren't among those timed here. For a metal complex that any cycle doses, a whole silane, H2, O2, O3 and N2O, that is only among the forms in which it lands from the gas. Free molecules and solids were relaxed in rev-vdW-DF2 too, in cells and meshes of their own, and each method has one cutoff for them and the slab. Atoms count as bonded within 1.22 times the sum of their covalent radii plus 0.1 Å, and hollows of different stacking aren't told apart.", "search": "The learned potential PET-MAD began 18 scans and 40 guesses with the bonds half made, and refined the lowest, which it also tried at 24 other places. Another learned potential climbed from 32 copies of the lowest tops. DFT tried 3 of the lowest paths, and a lower one may exist. Moves between sites and conformers are taken to be faster than the step. One calculator jumped between all these structures, which is the likely cause of any warning on its trajectory's energy.", "known_errors": ["Against 15 barriers of small molecules on Ru, Rh, Ir and NiAl, derived from measurements (three are those of functionals that match molecular beams, one of them RPBE), the mean absolute error was 0.41 eV (46% of the mean size) in rev-vdW-DF2, 0.50 (55%) in r²SCAN+rVV10, 0.35 (39%) in optB88-vdW and 0.16 (18%) in RPBE. On average rev-vdW-DF2 put the 7 from the gas 0.56 eV (77%) too low, the 5 splittings on the surface 0.29 eV (31%) too low and the 3 recombinations 0.28 eV (22%) too high. In rev-vdW-DF2, 29 differences between them of over 0.2 eV (0.87 on average) were 58% off, and 86% had the right sign. So rev-vdW-DF2 missed our pass mark (0.2 eV and 25%, with differences under 50% off and 85% right in sign). RPBE met it. Trends between faces are barely tested. No measured case had a halogen, a precursor or a large ligand, or was on Mo or a silicide.", "A random 162 steps were searched again on PET-MAD alone, about three times as hard and from another seed. In rev-vdW-DF2 its top was over 0.1 eV lower (about 14% of a typical barrier) in 24, and that much higher in 11. Only 10 of the lower ones were converged saddles that lead to the products, and those were at most 0.5 eV lower.", "As a test of the program alone, VASP made r²SCAN+rVV10 single points on the same structures for 1099 steps of smaller fragments without spin. Its barriers differed from our DFT code's by a mean 0.004 eV (0.6% of their mean size), and by at most 0.03."], "outcome": "The top is a saddle that was converged on DFT's forces, with a negative curvature along its mode. DFT relaxations from its two sides gave the structures before and after it. Those could stop at 0.05 eV/Å, so either may be a shelf and no true minimum.", "top_above_the_reactants_eV": {"rev-vdW-DF2": 0.17, "r²SCAN+rVV10": 0.22, "optB88-vdW": 0.19, "RPBE": 0.27, "range": "0.10 eV, 47% of their mean size (0.05 eV without RPBE)"}, "top_above_the_free_molecule_eV": {"rev-vdW-DF2": -0.5, "r²SCAN+rVV10": -0.66, "optB88-vdW": -0.53, "RPBE": 0.69, "range": "1.35 eV, 227% of their mean size (0.16 eV without RPBE)", "signs": "differ, but only by RPBE's"}, "reaction_energy_eV": {"rev-vdW-DF2": -0.78, "r²SCAN+rVV10": -0.75, "optB88-vdW": -0.81, "RPBE": -1.04, "range": "0.29 eV, 34% of their mean size (0.06 eV without RPBE)", "signs": "agree"}, "rates": {"about": "By transition-state theory, at kT/h over the highest in free energy of the top and the two sides, with no tunnelling, diffusion or count of equivalent paths. Where two fragments meet, a constant is per site, and is to be multiplied by both coverages. The adsorbate's atoms vibrate harmonically on a rigid slab, with imaginary modes and those under 50 cm⁻¹ raised to that, which understates the entropy of what is loosely bound.", "°C": [200, 300, 400], "forward": {"rev-vdW-DF2_zero_point_change_to_the_top_eV": -0.02, "rev-vdW-DF2_prefactor_over_the_top_at_300_°C_per_s": "9.2e+11", "log10_rate_constant_per_s": {"rev-vdW-DF2": [10.3, 10.6, 10.8], "r²SCAN+rVV10": [9.8, 10.2, 10.4], "optB88-vdW": [10.1, 10.4, 10.7], "RPBE": [9.2, 9.7, 10.0], "range": [1.1, 0.9, 0.8], "range_without_RPBE": [0.5, 0.4, 0.4]}}, "backward": {"rev-vdW-DF2_zero_point_change_to_the_top_eV": 0.05, "rev-vdW-DF2_prefactor_over_the_top_at_300_°C_per_s": "5.2e+10", "log10_rate_constant_per_s": {"rev-vdW-DF2": [0.1, 1.9, 3.2], "r²SCAN+rVV10": [-0.1, 1.8, 3.1], "optB88-vdW": [-0.4, 1.5, 2.8], "RPBE": [-3.8, -1.3, 0.5], "range": [3.9, 3.2, 2.7], "range_without_RPBE": [0.5, 0.4, 0.4]}}, "from_the_gas": {"about": "Of an ideal gas that is trapped at every collision, and then either leaves or takes this step, on 15 sites a nm².", "collisions_per_site_and_s_at_10_Pa": [7100.0, 6500.0, 6000.0], "log10_chance_per_collision": {"rev-vdW-DF2": [-1.1, -1.9, -2.4], "r²SCAN+rVV10": [-0.1, -0.6, -1.2], "optB88-vdW": [-0.8, -1.6, -2.1], "RPBE": [-13.8, -12.3, -11.3], "range": [13.7, 11.7, 10.1], "range_without_RPBE": [1.0, 1.3, 1.2]}}}, "in_rev-vdW-DF2": {"apart": {"SiF3N(CH3)2*": "N to 1 Si", "N(CH3)2*": "N to 1 Si", "SiF3*": "Si to 1 Si"}, "along_the_path": {"before": {"eV_against_the_top_on_the_structures_mesh": -0.15, "parting_N5–Si10_Å": 1.78, "bonded": "N to 1 Si"}, "top": {"eV_against_the_top_on_the_structures_mesh": 0.0, "parting_N5–Si10_Å": 1.91, "bonded": "N to 1 Si; Si to 1 Ni"}, "after": {"eV_against_the_top_on_the_structures_mesh": -0.71, "parting_N5–Si10_Å": 3.15, "bonded": "N to 1 Si; Si to 1 Ni"}}, "at_the_top": {"bonds_to_the_slab_Å": {"N5–Si(s)": [1.94], "Si10–Ni(s)": [2.73]}, "own_bonds_Å": {"C1–N5": 1.5, "N5–C6": 1.5, "N5–Si10": 1.91, "Si10–F11": 1.63, "Si10–F12": 1.6, "Si10–F13": 1.61}, "bader_charge_e": -0.38, "bader_charges_e": {"C1": 0.25, "N5": -1.5, "C6": 0.26, "Si10": 2.95, "F11": -0.84, "F12": -0.86, "F13": -0.87}, "work_function_eV": {"clean": 4.92, "with_it": 4.71}, "d_band_centre_of_the_bonded_atoms_when_clean_eV": -2.02, "largest_move_of_a_slab_atom_Å": 0.07, "wavenumbers_cm-1": "66i 31 49 91 100 137 167 222 232 258 268 274 288 306 364 412 486 573 750 797 840 890 975 1072 1083 1151 1194 1377 1405 1416 1430 1439 1449 2931 2943 3006 3024 3036 3052", "structure_Å": "C1 0.00 0.00 2.45; H2 -0.44 -0.95 2.11; H3 -0.59 0.83 2.04; H4 -0.01 0.03 3.55; N5 1.41 0.11 1.97; C6 2.03 1.31 2.61; H7 2.00 1.19 3.70; H8 3.07 1.43 2.27; H9 1.46 2.20 2.32; Si10 2.37 -1.47 2.45; F11 2.08 -1.19 4.03; F12 3.93 -1.12 2.38; F13 2.06 -3.05 2.54; Si(s) 1.59 0.10 0.04; Ni(s) 2.17 -2.14 -0.19"}}, "notes": ["SiF3N(CH3)2* is taken as it lands from the gas, with no full bond from its Si to the slab. A form with one may be much lower, and may be the one in which it lands on another face.", "In RPBE the reactant lies above the free molecule at this structure, so that method's rates here mean little."], "run_times": ["a search for a fragment's poses with the learned potential PET-MAD (103 atoms): 1,139 s on 16 vCPUs (Intel Xeon).", "a search for a step's saddles with the learned potential PET-MAD (103 atoms): 1,622 s on 16 vCPUs (AMD EPYC).", "rev-vdW-DF2 search for a saddle and its ends in our DFT code, with the learned potential PET-MAD choosing the steps, 2 runs (103 atoms): 500 to 842 s each on 16 vCPUs (AMD EPYC).", "rev-vdW-DF2 relaxation of a slab in our DFT code (90 atoms): 40 s on 16 vCPUs (AMD EPYC).", "rev-vdW-DF2 single point on a slab in our DFT code, with a search for lower electronic states, 3 runs (90 to 103 atoms): 25 to 682 s each on 16 vCPUs (AMD EPYC, Intel Xeon).", "r²SCAN+rVV10 single point on a slab in our DFT code, with a search for lower electronic states, 2 runs (90 to 103 atoms): 171 s each on 16 vCPUs (AMD EPYC).", "optB88-vdW single point on a slab in our DFT code, with a search for lower electronic states, 2 runs (90 to 103 atoms): 38 to 90 s each on 16 vCPUs (AMD EPYC, Intel Xeon).", "RPBE single point on a slab in our DFT code, with a search for lower electronic states, 2 runs (90 to 103 atoms): 40 to 47 s each on 16 vCPUs (AMD EPYC).", "searches for saddles and their ends with a learned potential, and not DFT (103 atoms): 21 s on one shared H100.", "rev-vdW-DF2 force constants of an adsorbate by finite differences in our DFT code, 3 runs (103 atoms): 412 to 1,059 s each on 16 vCPUs (AMD EPYC, Intel Xeon)."]}